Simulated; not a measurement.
{"formula": "RbKCl6", "space_group": "P2/m", "property": "band gap", "method": {"name": "HSE06, without phonons or spin–orbit coupling, but for the values that name the coupling", "program": "dft", "known_error": "In our tests on 150 semiconductors to which it gave 1 to 4 eV, HSE06 missed the measured gap by 0.3 eV on average, and was up to about 1 eV too narrow in ionic ones."}, "notes": ["HSE06's band edges were sought on its k-mesh, at points where the ground state's bands lie at or near their edges, and where its own levels pointed to a narrower gap. So a place that symmetry doesn't fix is usually taken from those bands, and is only rough.", "Coordinates of k are in the reciprocal axes of the conventional cell.", "The remaining notes are on the crystal's structure and ground state.", "DFT overbinds the Cl₃⁻ ion. In our test of the free ion, Cl⁻ and Cl₂ bind by 1.07 eV in CCSD(T), but by 1.50 in r²SCAN and 1.29 in HSE06. So a crystal that holds it can seem more stable than it is, by about that difference for each ion. In our tests on three salts of Br₃⁻ and I₃⁻, which are measured from the solid halogens, r²SCAN and HSE06 differed by under 0.1 eV, against 0.6 to 0.7 for those of F₃⁻."], "structure": {"cell": {"a": 4.98, "b": 5.805, "c": 7.657, "beta": 103.46}, "sites": [["Rb", "1a", 0, 0, 0], ["K", "1h", 0.5, 0.5, 0.5], ["Cl", "1c", 0, 0, 0.5], ["Cl", "1e", 0.5, 0.5, 0], ["Cl", "2m", 0.4182, 0, 0.7032], ["Cl", "2n", 0.0891, 0.5, 0.7876]], "relaxed_in": "r²SCAN+rVV10", "starting_structure": "a calculated one from the Open Quantum Materials Database"}, "values": {"band_gap_eV": 3.7, "gap_type": "indirect", "valence_top_at": "near k = (0.35, 0.02, −0.1)", "conduction_bottom_at": "near k = (0.2, 0, 0.24)", "least_direct_gap_eV": 3.77, "least_direct_gap_at": "near k = (0.35, 0.02, −0.1)", "band_gap_with_spin_orbit_eV": 3.7}, "ground_state": {"method": "r²SCAN+rVV10", "program": "dft", "energy_above_hull_meV_per_atom": 32, "band_gap_eV": 2.64, "magnetic_order": "none"}, "notes_on_the_results": {"notes": ["Spin–orbit coupling doesn't change the gap in r²SCAN on this structure, and so is taken not to change HSE06's.", "The remaining notes are on the crystal's structure and ground state.", "The crystal's relaxation began in space group P-1 with 8 atoms in the primitive cell, and ended within 0.03 Å of the higher symmetry of space group P2/m."]}, "run_times": {"this_property": ["HSE06 single point with band energies, 2 runs (8 atoms, 40 k-points): 14 s (bands at 6 k-points) and 15 s (bands at 1 k-point) on 16 vCPUs (Intel Xeon).", "r²SCAN single point (8 atoms, 40 k-points): 10 s on 4 vCPUs (Intel Xeon).", "r²SCAN single point (8 atoms, 192 k-points): 6 s on 16 vCPUs (Intel Xeon).", "r²SCAN single point with band energies (8 atoms, 40 k-points, bands at 154 k-points): 5 s on 16 vCPUs (Intel Xeon).", "r²SCAN single point with band energies, 2 runs (8 atoms, 40 k-points): 8 s (bands at 30 k-points) and 20 s (bands at 60 k-points) on 4 vCPUs (Intel Xeon).", "r²SCAN+SOC single point with band energies (8 atoms, 40 k-points, with a search for the band edges over many further k-points): 13 s on 16 vCPUs (Intel Xeon).", "Together these used 17 vCPU-minutes.", "Of these, the runs added for a study of the band edges with spin–orbit coupling (methods run: r²SCAN, r²SCAN+SOC) used 8.9 vCPU-minutes.", "A calculation may also rest on runs that weren't added for it."]}}